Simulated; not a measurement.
{"formula": "YMg30CrO32", "space_group": "P4/mmm", "property": "electric field gradients and quadrupole couplings", "method": {"name": "r²SCAN+U (U = 1 eV on Cr)", "program": "dft", "known_error": "In our tests on 74 crystals, none a known magnet or with a U, 83 quadrupole couplings lay typically 10% from the measured ones, but small ones can be far off, and in four salts with nearly degenerate d orbitals Fe's Mössbauer splittings were mostly 1.6 to 3 times too large."}, "notes": ["The gradients are for atoms at rest. Vzz is the tensor's principal value of largest size. A coupling is the size of eQVzz/h, for the isotope's tabulated quadrupole moment Q (Stone, IAEA, INDC(NDS)-0833, 2021). A site's number counts its element's sites in the structure's order.", "The gradients are those of the magnetic state, whose order, uneven filling of the orbitals or slight distortion can give a site a gradient or an asymmetry that the structure's symmetry forbids. Where it makes a site's atoms differ, the largest is given. An NQR line leaves out the hyperfine field of that order, which would split it.", "The remaining notes are on the crystal's structure and ground state.", "r²SCAN+U can choose the wrong magnetic order, or give one to a crystal that really has none."], "caution": "Some of these results are doubtful; see the notes after them.", "structure": {"cell": {"a": 8.507, "c": 8.506}, "sites": [["Y", "1a", 0, 0, 0], ["Mg", "1b", 0, 0, 0.5], ["Mg", "1d", 0.5, 0.5, 0.5], ["Mg", "2e", 0, 0.5, 0.5], ["Mg", "2f", 0, 0.5, 0], ["Mg", "4j", 0.258, 0.258, 0], ["Mg", "4k", 0.2516, 0.2516, 0.5], ["Mg", "8s", 0.2573, 0, 0.256], ["Mg", "8t", 0.2522, 0.5, 0.2502], ["Cr", "1c", 0.5, 0.5, 0], ["O", "2g", 0, 0, 0.2596], ["O", "2h", 0.5, 0.5, 0.2674], ["O", "4i", 0, 0.5, 0.2543], ["O", "4l", 0.2576, 0, 0], ["O", "4m", 0.2502, 0, 0.5], ["O", "4n", 0.2344, 0.5, 0], ["O", "4o", 0.2472, 0.5, 0.5], ["O", "8r", 0.2494, 0.2494, 0.2497]], "relaxed_in": "r²SCAN+U (U = 1 eV on Cr)", "starting_structure": "a calculated one from the Materials Project"}, "values": {"sites": {"Y": {"Vzz_1e21_V_per_m2": 1.97, "asymmetry": 0.0}, "Mg1": {"Vzz_1e21_V_per_m2": -0.94, "asymmetry": 0.0, "Vzz_axis": "along c (towards a neighbouring O)", "isotope": "25Mg", "quadrupole_coupling_size_MHz": 4.53, "highest_NQR_line_MHz": 1.36}, "Mg2": {"Vzz_1e21_V_per_m2": -2.56, "asymmetry": 0.0, "Vzz_axis": "along c (towards a neighbouring O)", "isotope": "25Mg", "quadrupole_coupling_size_MHz": 12.3, "highest_NQR_line_MHz": 3.7}, "Mg3": {"Vzz_1e21_V_per_m2": 0.48, "asymmetry": 0.32, "Vzz_axis": "at right angles to c (towards a neighbouring O)", "isotope": "25Mg", "quadrupole_coupling_size_MHz": 2.31, "highest_NQR_line_MHz": 0.679}, "Mg4": {"Vzz_1e21_V_per_m2": -1.87, "asymmetry": 0.86, "Vzz_axis": "at right angles to c (towards a neighbouring O)", "isotope": "25Mg", "quadrupole_coupling_size_MHz": 9.02, "highest_NQR_line_MHz": 2.44}, "Mg5": {"Vzz_1e21_V_per_m2": -0.47, "asymmetry": 0.99, "isotope": "25Mg", "quadrupole_coupling_size_MHz": 2.28, "highest_NQR_line_MHz": 0.603}, "Mg6": {"Vzz_1e21_V_per_m2": -0.09, "asymmetry": 0.85, "Vzz_axis": "at right angles to c", "isotope": "25Mg", "quadrupole_coupling_size_MHz": 0.45, "highest_NQR_line_MHz": 0.122}, "Mg7": {"Vzz_1e21_V_per_m2": 0.22, "asymmetry": 0.04, "Vzz_axis": "at 49° to its shortest bond (to O)", "isotope": "25Mg", "quadrupole_coupling_size_MHz": 1.07, "highest_NQR_line_MHz": 0.321}, "Mg8": {"Vzz_1e21_V_per_m2": -0.27, "asymmetry": 0.35, "Vzz_axis": "at 40° to its shortest bond (to O)", "isotope": "25Mg", "quadrupole_coupling_size_MHz": 1.28, "highest_NQR_line_MHz": 0.374}, "Cr": {"Vzz_1e21_V_per_m2": -0.33, "asymmetry": 0.0, "isotope": "53Cr", "quadrupole_coupling_size_MHz": 1.21, "highest_NQR_line_MHz": 0.604}, "O1": {"Vzz_1e21_V_per_m2": -2.42, "asymmetry": 0.0, "isotope": "17O", "quadrupole_coupling_size_MHz": 1.5, "highest_NQR_line_MHz": 0.449}, "O2": {"Vzz_1e21_V_per_m2": -0.88, "asymmetry": 0.0, "isotope": "17O", "quadrupole_coupling_size_MHz": 0.546, "highest_NQR_line_MHz": 0.164}, "O3": {"Vzz_1e21_V_per_m2": -0.43, "asymmetry": 0.09, "isotope": "17O", "quadrupole_coupling_size_MHz": 0.269, "highest_NQR_line_MHz": 0.08}, "O4": {"Vzz_1e21_V_per_m2": -2.85, "asymmetry": 0.21, "isotope": "17O", "quadrupole_coupling_size_MHz": 1.76, "highest_NQR_line_MHz": 0.524}, "O5": {"Vzz_1e21_V_per_m2": 0.32, "asymmetry": 0.27, "isotope": "17O", "quadrupole_coupling_size_MHz": 0.201, "highest_NQR_line_MHz": 0.059}, "O6": {"Vzz_1e21_V_per_m2": -0.68, "asymmetry": 0.91, "isotope": "17O", "quadrupole_coupling_size_MHz": 0.418, "highest_NQR_line_MHz": 0.112}, "O7": {"Vzz_1e21_V_per_m2": 0.54, "asymmetry": 0.78, "isotope": "17O", "quadrupole_coupling_size_MHz": 0.335, "highest_NQR_line_MHz": 0.092}, "O8": {"Vzz_1e21_V_per_m2": 0.18, "asymmetry": 0.21, "isotope": "17O", "quadrupole_coupling_size_MHz": 0.109, "highest_NQR_line_MHz": 0.033}}}, "ground_state": {"method": "r²SCAN+U", "program": "dft", "energy_above_hull_meV_per_atom": 81, "magnetic_order": "ferromagnetic", "kind_of_order_is_decided_in_this_method": false}, "notes_on_the_results": {"notes": ["At Y, Cr, O1, O2, O3, O4, O5, O6, O7 and O8, a coarser mesh of k-points may change the gradient by up to a quarter, or by 0.04 × 10²¹ V/m² where it is small.", "Where the asymmetry is near 1, Vzz's sign and axis say little.", "The remaining notes are on the crystal's structure and ground state.", "The lowest calculated mixture of competing phases rests on the fitted energy of Cr, with which that metal's compounds are usually off by 0.1 eV for each of its atoms, and seldom by over 0.3. Alloys and other metal-rich compounds of Cr are left out in r²SCAN+U, and one of them might lower the mixture.", "The magnetic order is undecided, since the lowest states are too close to rank with confidence. The spins lie 8.5 Å or more apart and hardly couple, so they would be paramagnetic at all but the lowest temperatures.", "The electrons with a U may settle in several states, and this is the lowest that a search found in this cell.", "The ground state's Fermi level lies about 0.3 eV above a gap of about 1.3 eV, with 2 electrons between them for every 64 atoms.", "The crystal comes out as a metal with its U, which suits insulators: a U favours moments, and an order of charges or orbitals that would open a gap can be missed."]}, "run_times": {"this_property": ["r²SCAN+U single point with electric field gradients, 2 runs (64 atoms, spin-polarised): 37 s (5×5×5 k-mesh) and 58 s (180 k-points) on 16 vCPUs (AMD EPYC)."]}}